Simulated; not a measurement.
{"formula": "BiVO(PO4)", "space_group": "P-1", "property": "relaxed structure and formation energy", "method": {"name": "r²SCAN+U (U = 1 eV on V)", "program": "dft", "known_error": "On oxides and halides with a U in our tests, it missed measured formation enthalpies by 0.03 eV per atom and volumes by 1% on average. Its competing phases and elements may have used any of our builds. Put on one zero, their energies agreed within 0.13 meV per atom in nine of ten, but about one magnetic run in fifty ended in another state."}, "notes": ["The values with spin–orbit coupling rest on a further run, with no atom moved and the spins started along c. All the others leave it out. In our tests on four compounds of Pb, formation energies lay 0.12 eV per atom below measured enthalpies on average without the coupling, and 0.03 below with it.", "The hull is built from a list of measured and predicted phases of these elements, in the same method. Most of those were relaxed by a learned potential and then loosely by DFT, which in a few left the potential's cell as it was.", "The energies of the metals with a U, and of O₂, F₂ and Cl₂, each have a shift that is fitted to measured formation enthalpies.", "A label such as O1 counts that element's sites, in the structure's order.", "Our list of phases has no other structure of this formula, so none was compared.", "In our tests on oxides, the gap in r²SCAN with a U missed measured ones by 0.5 eV on average, and was about as often too wide as too narrow.", "With spin–orbit coupling a gap in r²SCAN+U is usually too narrow, so it needn't be nearer the real one than the gap without.", "r²SCAN+U can choose the wrong magnetic order, or give one to a crystal that really has none."], "values": {"formation_energy_eV_per_atom": -2.195, "energy_above_hull_meV_per_atom": 67, "band_gap_eV": 1.44, "gap_is_direct": true, "least_direct_gap_eV": 1.44, "density_g_per_cm3": 5.98, "volume_Å3_per_atom": 12.88, "magnetic_order": "antiferromagnetic", "kind_of_order_is_decided_in_this_method": true, "net_moment_μB_per_formula_unit": 0.0, "formation_energy_with_spin_orbit_eV_per_atom": -2.141, "band_gap_with_spin_orbit_eV": 1.12, "dimensions_of_bonding": 3, "is_polar": false, "nearest_neighbours_Å": {"P–O": 1.52, "Bi–O": 2.12, "V–O": 2.12}, "neighbours": {"Bi": "6 O (5 at 2.12 to 2.44 and 1 at 2.96 Å) [1 more O at 3.39 Å]", "V": "6 O at 2.12 to 2.19 Å [VO₆ octahedron, angles 79 to 103°]", "P": "4 O (1 at 1.52, 2 at 1.55 and 1 at 1.56 Å)", "O1, O2 and O5": "1 P at 1.55 to 1.56 Å, 1 V at 2.16 to 2.19 Å and 1 Bi at 2.34 to 2.44 Å", "O3": "2 Bi at 2.12 and 2.26 Å and 2 V at 2.12 and 2.15 Å", "O4": "1 P at 1.52 Å, 1 V at 2.13 Å (P–O–V 130°) and 1 Bi at 2.96 Å"}, "shortest_distances_of_other_pairs_Å": {"V–V": 3.24, "Bi–P": 3.28, "Bi–V": 3.3, "Bi–Bi": 3.45}, "lowest_mixture_of_other_formulas": [{"formula": "BiPO4", "space_group": "P2_1/c", "share_of_atoms": 0.5, "formation_energy_eV_per_atom": -2.187, "structure_is_from": "the Materials Project"}, {"formula": "V4O3(PO4)2", "space_group": "P-1", "share_of_atoms": 0.354, "formation_energy_eV_per_atom": -2.559, "structure_is_from": "our own calculations"}, {"formula": "V2O3", "space_group": "C2/c", "share_of_atoms": 0.104, "formation_energy_eV_per_atom": -2.517, "structure_is_from": "the Materials Project"}, {"formula": "Bi", "share_of_atoms": 0.042}], "energy_above_that_mixture_meV_per_atom": 67}, "structure": {"cell": {"a": 5.34, "b": 6.65, "c": 6.715, "alpha": 110.56, "beta": 106.6, "gamma": 98.07}, "sites": [["Bi", "2i", 0.1093, 0.2748, 0.0474], ["V", "2i", 0.3279, 0.863, 0.7292], ["P", "2i", 0.3383, 0.3198, 0.6181], ["O", "2i", 0.1058, 0.2754, 0.3952], ["O", "2i", 0.2384, 0.168, 0.7249], ["O", "2i", 0.262, 0.9973, 0.0456], ["O", "2i", 0.4022, 0.7215, 0.4199], ["O", "2i", 0.4004, 0.5683, 0.7859]], "relaxed_in": "r²SCAN+U (U = 1 eV on V)", "before_relaxation": {"source": "a calculated one from the Open Quantum Materials Database", "space_group": "P-1", "cell": {"a": 5.263, "b": 6.65, "c": 6.711, "alpha": 110.16, "beta": 108.53, "gamma": 95.93}, "sites": [["Bi", "2i", 0.0901, 0.2715, 0.0348], ["V", "2i", 0.3198, 0.8607, 0.7193], ["P", "2i", 0.3486, 0.3232, 0.6243], ["O", "2i", 0.1172, 0.2825, 0.3929], ["O", "2i", 0.2308, 0.1712, 0.722], ["O", "2i", 0.2659, 0.997, 0.0458], ["O", "2i", 0.3801, 0.7266, 0.3976], ["O", "2i", 0.4082, 0.5705, 0.7895]]}}, "notes_on_the_results": {"notes": ["DFT reaches this structure both by itself and after a learned potential has taken the relaxation's first steps. No distortion of lower symmetry was looked for, except any that an order of spins or orbitals brings, so the crystal may be unstable against one.", "Through its 6 O, Bi shares edges with 1 Bi, 3 V and 1 P, and corners with 2 V and 2 P. Through its 6 O, V shares edges with 3 Bi and 1 V, and corners with 2 Bi and 4 P. Through its 4 O, P shares an edge with 1 Bi, and corners with 2 Bi and 4 V.", "The formation energy is relative to rhombohedral Bi, V's fitted energy, black P (measured enthalpies usually start from red P or else from white P, which lies higher) and O₂'s fitted energy.", "Occupations of the d shells' natural orbitals, out of 1 for each spin, with U = 1 eV on V: V, majority 0.99, 0.98 × 2, 0.14, 0.12 and minority 0.12, 0.11, 0.04, 0.03 × 2.", "The band gap is direct, at a point near k = (0.46, 0.27, −0.3). The valence bands are as high at the zone-boundary point k = (0, 0.5, 0), to within 0.01 eV. Here k is in the reciprocal axes of the conventional cell."]}, "run_times": {"relaxation_and_ground_state": ["The learned potential PET-OMat, first guess at the structure, which DFT may not use (16 atoms): 12 s on 4 vCPUs (AMD EPYC).", "r²SCAN+U single point, 23 runs (spin-polarised): from 6 s (16 atoms, 60 k-points, light settings) to 27 s (16 atoms, 200 k-points) on 16 vCPUs (AMD EPYC), summing to 4.3 min.", "r²SCAN+U single point (16 atoms, 48 k-points, light settings): 13 s on 4 vCPUs (AMD EPYC).", "r²SCAN+U relaxation, 3 runs (16 atoms, spin-polarised, 7 steps): from 16 s (36 k-points) to 22 s (48 k-points) on 16 vCPUs (AMD EPYC), summing to 56 s.", "r²SCAN+U single point with band energies, 4 runs (16 atoms, spin-polarised): from 12 s (36 k-points, bands at 15 k-points) to 47 s (200 k-points, bands at 150 k-points) on 16 vCPUs (AMD EPYC), summing to 2.2 min.", "r²SCAN+U+SOC single point with band energies, 2 runs (16 atoms, 36 k-points): 31 s (bands at 15 k-points) and 36 s (with a search for the band edges over many further k-points) on 16 vCPUs (AMD EPYC).", "Together these used 2.3 vCPU-hours."]}}